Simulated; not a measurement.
{"formula": "SrBiO2Br", "space_group": "Cmcm", "property": "point defect", "of": {"defect": "Pb on Bi's site"}, "method": {"name": "DD-RSH-CAM supercell at one k-point, with the atoms held where r²SCAN left them after a search in PBEsol, and corrected for its size", "program": "VASP 6.6.1, with our DFT code for the band gap and the permittivities, and pydefect 0.10.1 for the correction", "known_error": "Four deep acceptors' levels were 0.4 to 1.2 eV deeper than measured."}, "notes": ["Charges from +1 to −1 were calculated, in a supercell of 60 atoms whose images lie 11.3 Å apart. There, at one mean-value k-point, away from Γ, VASP relaxed eight defect structures with PBEsol, and then, with r²SCAN, the best at each charge that the defect held. A relaxation stops, often at its first step in the second functional, once it is predicted to gain under 4 meV more in the first or 8 meV in the second, and that gain is counted. One that runs out of steps may have up to 50 meV left. The size correction (after Kumagai and Oba) uses a static permittivity of 9.1 to 16.6 by axis.", "VASP then ran DD-RSH-CAM on four of the defect's structures and on the perfect cell, with the atoms held. Those are the states that were stable in r²SCAN or might become so, and the hybrid hasn't tested any other charge. The valence-band top is the perfect cell's highest level, moved by r²SCAN's step from its k-point to the true top, and the gap of 5.3 eV is DD-RSH-CAM's by our DFT code. These values leave out spin–orbit coupling, which narrows the ground state's gap by 0.23 eV. DD-RSH-CAM's share of exact exchange falls from 100% at short range to 24% at long range, which is the inverse of the crystal's electronic permittivity, and is half way between at 0.4 Å.", "Spin–orbit coupling is left out, and could move a level in the 6p shell of Pb by half an eV or more, though hardly one in its 6s shell.", "Only the nearest neighbours are listed, so longer bonds may be left out.", "The remaining notes are on the crystal's structure and ground state.", "With spin–orbit coupling a gap in r²SCAN is usually too narrow, so it needn't be nearer the real one than the gap without."], "caution": "Some of these results are doubtful; see the notes after them.", "values": {"host_band_gap_eV": 5.27, "stable_charges": [1, 0, -1], "transition_levels": [{"charges": "+1/0", "above_valence_band_eV": 1.28, "below_conduction_band_eV": 3.99}, {"charges": "0/-1", "above_valence_band_eV": 1.71, "below_conduction_band_eV": 3.56}]}, "structure": {"cell": {"a": 5.8, "b": 12.925, "c": 5.674}, "sites": [["Sr", "4c", 0, 0.1029, 0.25], ["Bi", "4c", 0, 0.4217, 0.25], ["O", "8e", 0.268, 0, 0], ["Br", "4c", 0, 0.7555, 0.25]], "relaxed_in": "r²SCAN", "starting_structure": "a measured one from the Crystallography Open Database"}, "ground_state": {"method": "r²SCAN", "program": "our DFT code", "energy_above_hull_meV_per_atom": 0, "magnetic_order": "none"}, "notes_on_the_results": {"notes": ["As the Fermi level rises through the gap, the defect's charge goes from +1 to 0, then −1. (+1/0) lies 1.28 eV above the valence-band top and 3.99 eV below the conduction-band bottom. (0/−1) lies 1.71 eV above the valence-band top and 3.56 eV below the conduction-band bottom.", "Counting from the valence-band top, the study from r²SCAN's energies, in HSE06's gap of 4.3 eV, has (+1/0) unsettled at 0.33 eV; (0/−1) at 1.42 eV. That puts (0/−1) 2.83 eV below HSE06's conduction-band bottom. That study's energy at a charge of 0 isn't plain r²SCAN's, whose self-interaction tends to spread a carrier. The trapped hole's energy is taken from its orbital, as calculated in the same structure without that carrier.", "At a charge of −1, it has 4 O at 2.33 Å, where Bi had 4 O at 2.20 Å. At a charge of 0, with one unpaired electron and 90% of the atoms' spin on one Pb and four O, it has 4 O at 2.22 Å, where Bi had 4 O at 2.20 Å. At a charge of +1, it has 4 O at 2.13 Å and 1 Br at 3.09 Å, where Bi had 4 O at 2.20 Å, and lies 0.3 Å off the site.", "At a charge of +1, DD-RSH-CAM leaves a force of 1.1 eV/Å, net of any in the perfect cell, on an atom, so that state might gain up to some tenths of an eV by relaxing. With self-interaction taken out, the study in r²SCAN traps a hole 1.42 eV from the valence-band top, at a charge of 0. Methods can differ by half an eV or more on such a carrier, even on one structure.", "In the study in r²SCAN, the last hole at a charge of +1 is bound hardly more deeply, if at all, than one that traps itself in the perfect crystal, which gains perhaps 0.29 eV with its self-interaction avoided. So it may belong or pass to the host, and that charge may not be stable. In our tests on nine oxides of Zn, Cd or main-group metals, DD-RSH-CAM's gap was always wider than the measured one, by 0.7 eV on average. So this gap may be too wide, and levels may lie nearer one edge or both than is given.", "The remaining notes are on the crystal's structure and ground state.", "Without spin–orbit coupling, a wide gap in r²SCAN of an oxide of Bi is typically within about 10% of the measured edge of absorption."]}, "run_times": {"this_property": ["Our DFT code, r²SCAN DFPT permittivity and Born charges with their ground state (10 atoms, 48 k-points, further k-points of its own for the field's response): 11 s on 16 vCPUs (AMD EPYC).", "Our DFT code, RPA@r²SCAN dielectric matrix at one q-point with its ground state (10 atoms, 4 k-points, 887 empty bands, 150 eV screening cutoff): 32 s on 16 vCPUs (Intel Xeon).", "Our DFT code, DD-RSH-CAM single point (10 atoms, 36 k-points): 38 s on 16 vCPUs (Intel Xeon).", "Our DFT code, DD-RSH-CAM's screened stand-in single point with band energies (10 atoms, 36 k-points, bands at 2 k-points): 49 s on 16 vCPUs (Intel Xeon).", "Our DFT code, r²SCAN single point (10 atoms, 48 k-points): 7 s on 4 vCPUs (AMD EPYC).", "Our DFT code, HSE06 single point with band energies (10 atoms, 36 k-points, bands at 2 k-points): 43 s on 16 vCPUs (Intel Xeon).", "Our DFT code, r²SCAN single point with band energies (10 atoms, 90 k-points, bands at 4 k-points): 9 s on 4 vCPUs (Intel Xeon).", "Our DFT code, r²SCAN DFPT Γ-point phonons, permittivity and Born charges with their ground state (10 atoms, 48 k-points, further k-points of its own for the field's response): 22 s on 16 vCPUs (AMD EPYC).", "pydefect, finite-size charge corrections, 15 runs: 1 to 3 s each on 4 vCPUs (AMD EPYC), summing to 30 s.", "Its runs, timed or not, include those on the perfect crystal, and the semilocal search for the defect's structures."]}}